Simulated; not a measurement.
{"formula": "Cd3Se2S", "space_group": "Cc", "property": "point defect", "of": {"defect": "N on S's site"}, "method": {"name": "HSE06 supercell at one k-point, with the atoms held where r²SCAN+rVV10 left them after a search in PBEsol, and corrected for its size", "program": "VASP 6.6.1, with our DFT code for the band gap and the permittivities, and pydefect 0.10.1 for the correction", "known_error": "Only two deep acceptors' levels were checked, which were 0.06 and 0.13 eV deeper than measured."}, "notes": ["Charges from +3 to −1 were calculated, in a supercell of 48 atoms whose images lie 11.2 Å apart. There, at one mean-value k-point, away from Γ, VASP relaxed 16 defect structures with PBEsol, and then, with r²SCAN+rVV10, the best at each charge that the defect held. A relaxation stops, often at its first step in the second functional, once it is predicted to gain under 4 meV more in the first or 8 meV in the second, and that gain is counted. One that runs out of steps may have up to 50 meV left. The size correction (after Kumagai and Oba) uses a static permittivity of 9.6.", "Only the nearest neighbours are listed, so longer bonds may be left out.", "The remaining notes are on the crystal's structure and ground state.", "The gap in r²SCAN+rVV10 is typically 20 to 30% too narrow, by our tests."], "caution": "Some of these results are doubtful; see the notes after them.", "structure": {"cell": {"a": 7.366, "b": 12.766, "c": 7.362, "beta": 109.42}, "sites": [["Cd", "4a", 0, 0.0779, 0], ["Cd", "4a", 0.0025, 0.2439, 0.5121], ["Cd", "4a", 0.0154, 0.4163, 0.0131], ["Se", "4a", 0.3802, 0.084, 0.1332], ["Se", "4a", 0.3814, 0.2524, 0.6327], ["S", "4a", 0.3809, 0.4185, 0.1338]], "relaxed_in": "r²SCAN+rVV10", "starting_structure": "a calculated one from the Alexandria database"}, "values": {"host_band_gap_eV": 1.69, "stable_charges": null, "transition_levels": [{"charges": "+2/0", "above_valence_band_eV": null, "below_conduction_band_eV": null}, {"charges": "0/-1", "above_valence_band_eV": null, "below_conduction_band_eV": null}]}, "ground_state": {"method": "r²SCAN+rVV10", "program": "our DFT code", "energy_above_hull_meV_per_atom": 3, "magnetic_order": "none"}, "notes_on_the_results": {"notes": ["VASP then ran HSE06 on five of the defect's structures and on the perfect cell, with the atoms held. Those are the states that were stable in r²SCAN or might become so, and the hybrid hasn't tested any other charge. The valence-band top is the perfect cell's highest level, moved by r²SCAN's step from its k-point to the true top, and the gap of 1.7 eV is HSE06's by our DFT code.", "The study in r²SCAN has these doubts. The closed shell at a charge of +1 came out unstable beside a stable open one, from whose structure it wasn't started. So a lower form or spin of it may have been missed, and its energy and levels aren't settled. The hybrid ran only on its structures, so a level beside a charge of +1 isn't settled here either.", "A carrier is widely spread in the hybrid. In so small a cell its exchange with itself and the size correction then make its level too deep, so that isn't settled. In our tests such acceptors came out 0.15 to 0.35 eV deeper than measured.", "As the Fermi level rises through the gap, the defect's charge seems to go from +2 to 0, then −1. (+2/0) isn't settled, and came out 0.29 eV above the valence-band top and 1.40 eV below the conduction-band bottom. It takes more than one electron at once (negative U), and there the charge +1 lies 0.24 eV higher. (0/−1) isn't settled, and came out 0.32 eV above the valence-band top and 1.37 eV below the conduction-band bottom.", "Counting from the valence-band top, the study from r²SCAN+rVV10's energies, in the same gap, has (+2/0) at 0.05 eV; (0/−1) at 0.20 eV. Not all of that study's levels are settled.", "At a charge of −1, it has 4 Cd at 2.17 Å, where S had 4 Cd at 2.54 Å. At a charge of 0, with one unpaired electron, it has 4 Cd at 2.18 Å, where S had 4 Cd at 2.54 Å. At a charge of +2, with one unpaired electron and 78% of the atoms' spin on one N, it has 1 S at 1.67 Å and 2 Cd at 2.27 Å, where S had 4 Cd at 2.54 Å (of which 2 Cd are now 3.09 to 4.55 Å away), and lies 1.3 Å off the site, and one S atom has moved 1.6 Å towards the defect's site.", "At a charge of +3, HSE06 leaves a force of 1.0 eV/Å, net of any in the perfect cell, on an atom of a localised state that misses being stable by 0.02 eV, so that state might gain up to some tenths of an eV by relaxing. At a charge of 0 a carrier has a wide orbital, which in so small a cell gains up to 0.10 eV too much by exchange with itself, so it may be bound that much less.", "That near the valence-band top, and at so high a charge, (+2/0) may not lie in the gap at all, given the error of the correction for the cell's size."]}, "run_times": {"this_property": ["Our DFT code, r²SCAN single point, 2 runs (12 atoms): 14 s (3×3×3 k-mesh) and 37 s (5×5×5 k-mesh) on 4 vCPUs (AMD EPYC).", "Our DFT code, r²SCAN single point with band energies (12 atoms, 3×3×3 k-mesh, bands at 78 k-points): 16 s on 16 vCPUs (AMD EPYC).", "Our DFT code, r²SCAN single point with band energies, 2 runs (12 atoms): 17 s (4×4×4 k-mesh, bands at 4 k-points) and 18 s (3×3×3 k-mesh, bands at 11 k-points) on 4 vCPUs (AMD EPYC).", "Our DFT code, HSE06 single point with band energies (12 atoms, 60 k-points, bands at 1 k-point): 3.4 min on 16 vCPUs (AMD EPYC).", "Our DFT code, r²SCAN DFPT Γ-point phonons, permittivity and Born charges with their ground state (12 atoms, 80 k-points, 6×6×6 k-mesh for the density and further k-points of its own for the field's response): 5.8 min on 16 vCPUs (AMD EPYC).", "pydefect, finite-size charge corrections, 21 runs: 2 to 4 s each on 4 vCPUs, summing to 56 s.", "Its runs, timed or not, include those on the perfect crystal, and the semilocal search for the defect's structures."]}}